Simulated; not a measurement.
{"material": "amorphous Al₁O₁.₂₉N₀.₁₄ on GaAs", "family": "amorphous insulators on silicon, germanium and other cubic channels", "design": {"channel": "GaAs", "host": "Al", "guest": null, "share": 0.2, "nitrogen": 0.1}, "what": "one periodic stack of amorphous Al₁O₁.₂₉N₀.₁₄ and GaAs(001), with two interfaces", "formula": "Al66Ga48As40N10O96", "method": "A stack is periodic, with two abrupt interfaces on GaAs(001), and has no native oxide, interlayer, hydrogen or fixed charge. Both of the channel's faces end in Ga. The insulator has just enough extra anions to take the electrons of the faces' cut bonds. The insulator was melted and quenched between the faces by the learned potential PET-MAD, with every mass set to 25 u, under restraints that keep the channel whole, its back bonds free of anions, the anions apart and the film unpolarised. Then r²SCAN relaxed it for up to about eight steps at one k-point, with the channel's inner planes held, and lined up the two sides by the potentials at their atoms. The insulator's edges are medians over 6 cells of the glass alone, which PET-MAD quenched and r²SCAN relaxed. They are from PBE0 with 1/ε∞ of exact exchange, in one snapshot of PET-MAD's zero-point and 300 K vibrations. The channel's edges are HSE06's at r²SCAN's lattice, with the valence edge raised as spin–orbit coupling raises r²SCAN's. The code is our DFT code, but for the channel's lattice and spin–orbit shift and the glass's ε∞, which are VASP's.", "check_against_measurements": {"summary": "This method failed its check, against internal photoemission from one group on 12 channels and photoemission from seven groups on silicon. Between channels, a change in the insulator's conduction edge over the channel's valence edge was 0.68 eV off (root mean square), where 0.5 was allowed and predicting no change gives 0.70. A change of insulator was 0.69 eV off for electrons, against 0.64, and 0.87 for holes, against 0.92. Without silica, both were about twice as far off as predicting no change. Against internal photoemission, the conduction edges of insulators other than silica lay 0.5 eV too low on silicon, on average, and 0.5 eV too high on germanium. Barriers for holes were 0.7 eV too high on average, and Al₂O₃'s and HfO₂'s on silicon 0.9 to 2.3 eV too high. Nine of the alloy channels weren't compared, SiGe among them. The channel's gap, which the barrier for electrons subtracts, is unchecked, as are the density, the permittivity and the bonds.", "properties": {}}, "caveats": ["The potential feels no long-range field, and it sets where the ions near the interface end up, and so the interface's dipole. Melting eight pairs again in r²SCAN moved their mean barriers by up to 0.7 eV, and the standard errors leave that out.", "A stack has a gap if r²SCAN gives it over 0.3 eV at its one k-point. The others are averaged in, and the mean is unsound if they are the majority.", "By our own rule, a cell is partly crystallised if its cations' strongest Bragg peak is over half a perfect crystal's. Glassy ones have 0.15 to 0.4 of it, and some lie between.", "The hybrid's gaps of these glasses can miss those of real films by about 2 eV either way. Silica's is 9.9 eV against a measured 8.9 (Afanas'ev and Stesmans, 2000)."], "against_photoemission": "This very pair wasn't compared. In the check's Al₂O₃ on GaAs, the insulator's conduction edge over the channel's valence edge is 0.12 eV below one group's measured value, and the barrier for holes is 1.19 eV above what follows from that group's gap of the insulator. Nitrogen moves the valence edge, and this design may miss by another amount.", "this_stack": {"electron_barrier_ev": 2.277, "hole_barrier_ev": 2.97, "r2scan_gap_at_one_k_point_ev": 1.67}, "mean_of_all_stacks": {"electron_barrier_ev": 2.132, "hole_barrier_ev": 3.115, "percent_with_a_gap": 90.0}, "partly_crystallised": false, "strongest_bragg_peak_of_the_cations": 0.182, "mean_atom_of_the_channel_faces": {"bonds_to_insulator_anions": 2.0, "bonds_to_insulator_cations": 0.5, "bonds_along_the_face": 0.0, "share_with_under_four_bonds": 0.062}, "largest_force_left_ev_angstrom": 0.116, "quench_ps": 13.8, "structure_from_learned_potential": {"lattice_angstrom": [[11.336, 0.0, 0.0], [0.0, 11.336, 0.0], [0.0, 0.0, 32.44]], "sites_fractional": [["Ga", 0.0533, 0.0512, 0.435], ["Ga", 0.2543, 0.2595, 0.424], ["Ga", 0.0051, 0.5862, 0.453], ["Ga", 0.2761, 0.7456, 0.4381], ["Ga", 0.4577, 0.9539, 0.4405], ["Ga", 0.7882, 0.2395, 0.4332], ["Ga", 0.5507, 0.5533, 0.4426], ["Ga", 0.7261, 0.7712, 0.4255], ["As", 0.1274, 0.4074, 0.3934], ["As", 0.3812, 0.1172, 0.3929], ["As", 0.1427, 0.882, 0.3976], ["As", 0.3954, 0.6247, 0.3916], ["As", 0.6392, 0.3788, 0.4024], ["As", 0.9009, 0.1265, 0.3866], ["As", 0.6104, 0.901, 0.3879], ["As", 0.878, 0.64, 0.3945], ["Ga", 0.0199, 0.2686, 0.348], ["Ga", 0.2527, 0.0028, 0.3482], ["Ga", 0.0083, 0.7604, 0.351], ["Ga", 0.2606, 0.5073, 0.3486], ["Ga", 0.5065, 0.255, 0.3524], ["Ga", 0.7575, 0.0086, 0.3472], ["Ga", 0.5027, 0.7545, 0.3473], ["Ga", 0.7547, 0.4993, 0.3518], ["As", 0.125, 0.125, 0.3058], ["As", 0.375, 0.375, 0.3058], ["As", 0.125, 0.625, 0.3058], ["As", 0.375, 0.875, 0.3058], ["As", 0.625, 0.125, 0.3058], ["As", 0.875, 0.375, 0.3058], ["As", 0.625, 0.625, 0.3058], ["As", 0.875, 0.875, 0.3058], ["Ga", 0.0, 0.0, 0.2621], ["Ga", 0.25, 0.25, 0.2621], ["Ga", 0.0, 0.5, 0.2621], ["Ga", 0.25, 0.75, 0.2621], ["Ga", 0.5, 0.0, 0.2621], ["Ga", 0.75, 0.25, 0.2621], ["Ga", 0.5, 0.5, 0.2621], ["Ga", 0.75, 0.75, 0.2621], ["As", 0.125, 0.375, 0.2184], ["As", 0.375, 0.125, 0.2184], ["As", 0.125, 0.875, 0.2184], ["As", 0.375, 0.625, 0.2184], ["As", 0.625, 0.375, 0.2184], ["As", 0.875, 0.125, 0.2184], ["As", 0.625, 0.875, 0.2184], ["As", 0.875, 0.625, 0.2184], ["Ga", 0.0, 0.25, 0.1747], ["Ga", 0.25, 0.0, 0.1747], ["Ga", 0.0, 0.75, 0.1747], ["Ga", 0.25, 0.5, 0.1747], ["Ga", 0.5, 0.25, 0.1747], ["Ga", 0.75, 0.0, 0.1747], ["Ga", 0.5, 0.75, 0.1747], ["Ga", 0.75, 0.5, 0.1747], ["As", 0.125, 0.125, 0.131], ["As", 0.375, 0.375, 0.131], ["As", 0.125, 0.625, 0.131], ["As", 0.375, 0.875, 0.131], ["As", 0.625, 0.125, 0.131], ["As", 0.875, 0.375, 0.131], ["As", 0.625, 0.625, 0.131], ["As", 0.875, 0.875, 0.131], ["Ga", 0.0026, 0.0001, 0.0863], ["Ga", 0.2495, 0.2497, 0.0881], ["Ga", 0.9936, 0.5092, 0.086], ["Ga", 0.2467, 0.7564, 0.084], ["Ga", 0.5021, 0.9961, 0.0867], ["Ga", 0.75, 0.2512, 0.0884], ["Ga", 0.4961, 0.5084, 0.0865], ["Ga", 0.755, 0.7461, 0.0874], ["As", 0.1272, 0.3856, 0.0479], ["As", 0.3682, 0.1157, 0.0424], ["As", 0.1192, 0.8835, 0.0357], ["As", 0.379, 0.6407, 0.0401], ["As", 0.6342, 0.3858, 0.0447], ["As", 0.8796, 0.1336, 0.0456], ["As", 0.6296, 0.866, 0.0453], ["As", 0.8732, 0.6355, 0.0355], ["Ga", 0.0028, 0.2674, 0.0044], ["Ga", 0.2189, 0.0337, 0.9908], ["Ga", 0.9772, 0.7845, 0.9867], ["Ga", 0.2653, 0.4908, 0.0043], ["Ga", 0.476, 0.278, 0.0156], ["Ga", 0.7686, 0.9879, 0.0084], ["Ga", 0.5196, 0.7472, 0.9919], ["Ga", 0.7185, 0.5316, 0.9942], ["Al", 0.2448, 0.0979, 0.5815], ["O", 0.6918, 0.4544, 0.7189], ["O", 0.1215, 0.1994, 0.4514], ["Al", 0.7874, 0.4937, 0.7717], ["O", 0.5905, 0.9949, 0.8231], ["Al", 0.3557, 0.0034, 0.7362], ["Al", 0.1251, 0.8714, 0.7219], ["Al", 0.4469, 0.035, 0.8293], ["Al", 0.3845, 0.7427, 0.7083], ["O", 0.2815, 0.8728, 0.7152], ["Al", 0.3592, 0.8956, 0.6252], ["O", 0.2769, 0.979, 0.5437], ["O", 0.6313, 0.5534, 0.8718], ["O", 0.367, 0.9737, 0.8715], ["Al", 0.7595, 0.8562, 0.6554], ["Al", 0.8331, 0.1922, 0.8666], ["Al", 0.177, 0.5527, 0.5085], ["O", 0.0436, 0.2802, 0.7551], ["O", 0.9233, 0.6691, 0.4958], ["N", 0.0947, 0.0341, 0.5857], ["O", 0.8414, 0.1518, 0.7328], ["O", 0.5608, 0.8779, 0.5219], ["O", 0.2465, 0.8072, 0.6032], ["O", 0.585, 0.2216, 0.7181], ["Al", 0.1122, 0.8463, 0.8185], ["Al", 0.3518, 0.1859, 0.6511], ["Al", 0.993, 0.6869, 0.5471], ["N", 0.8541, 0.0728, 0.5467], ["O", 0.3682, 0.9541, 0.7891], ["Al", 0.2836, 0.6192, 0.9142], ["O", 0.4811, 0.5679, 0.6291], ["Al", 0.183, 0.6552, 0.6013], ["Al", 0.0182, 0.0956, 0.5396], ["Al", 0.5654, 0.544, 0.7374], ["Al", 0.7813, 0.735, 0.4998], ["O", 0.8848, 0.593, 0.5695], ["N", 0.2412, 0.037, 0.9337], ["O", 0.0532, 0.4611, 0.8153], ["Al", 0.9134, 0.2177, 0.7761], ["O", 0.4649, 0.124, 0.5547], ["Al", 0.0411, 0.6595, 0.8937], ["O", 0.8393, 0.5494, 0.8191], ["O", 0.8013, 0.8665, 0.4693], ["O", 0.0281, 0.7391, 0.9379], ["O", 0.8523, 0.7499, 0.6816], ["O", 0.1689, 0.6339, 0.4602], ["O", 0.5023, 0.114, 0.9249], ["O", 0.8754, 0.3396, 0.8761], ["O", 0.4933, 0.4107, 0.5585], ["Al", 0.7998, 0.9709, 0.9252], ["O", 0.4764, 0.9266, 0.5904], ["Al", 0.9095, 0.4431, 0.5885], ["N", 0.9218, 0.5196, 0.7328], ["Al", 0.7278, 0.2833, 0.7279], ["Al", 0.2452, 0.9087, 0.8982], ["Al", 0.0686, 0.4507, 0.7594], ["Al", 0.5807, 0.512, 0.9187], ["Al", 0.6326, 0.8707, 0.8478], ["O", 0.8871, 0.8852, 0.6229], ["O", 0.2338, 0.5043, 0.9496], ["Al", 0.5528, 0.2281, 0.8883], ["Al", 0.9346, 0.4617, 0.8489], ["N", 0.0195, 0.7208, 0.8392], ["Al", 0.9108, 0.1874, 0.6854], ["O", 0.7476, 0.1232, 0.4733], ["Al", 0.043, 0.3032, 0.4865], ["N", 0.6721, 0.7448, 0.6225], ["O", 0.7009, 0.0458, 0.9605], ["Al", 0.2978, 0.5313, 0.7397], ["O", 0.8234, 0.3125, 0.683], ["Al", 0.5085, 0.7355, 0.5001], ["O", 0.8881, 0.0561, 0.8927], ["O", 0.2968, 0.0412, 0.6307], ["Al", 0.8718, 0.7077, 0.8177], ["O", 0.7039, 0.9875, 0.675], ["Al", 0.3613, 0.1149, 0.9015], ["O", 0.7978, 0.3317, 0.7759], ["Al", 0.7939, 0.2287, 0.5178], ["O", 0.6428, 0.5688, 0.7828], ["Al", 0.4346, 0.9729, 0.5301], ["Al", 0.8348, 0.0054, 0.4894], ["O", 0.8658, 0.7501, 0.7676], ["O", 0.1767, 0.5845, 0.876], ["O", 0.2981, 0.2622, 0.9179], ["O", 0.4998, 0.1223, 0.6476], ["O", 0.6872, 0.196, 0.8704], ["O", 0.4897, 0.8739, 0.9607], ["O", 0.2699, 0.7695, 0.916], ["Al", 0.8339, 0.4654, 0.6887], ["O", 0.0634, 0.9354, 0.6738], ["O", 0.7661, 0.7995, 0.549], ["O", 0.0838, 0.1927, 0.8853], ["O", 0.9275, 0.1456, 0.8235], ["O", 0.1794, 0.5714, 0.7711], ["Al", 0.5539, 0.0804, 0.5982], ["O", 0.9396, 0.3479, 0.9634], ["O", 0.732, 0.464, 0.9426], ["O", 0.9454, 0.5362, 0.8971], ["Al", 0.7825, 0.1126, 0.5988], ["O", 0.5472, 0.6621, 0.704], ["O", 0.096, 0.9175, 0.7713], ["Al", 0.5055, 0.1957, 0.5063], ["O", 0.3891, 0.6845, 0.7595], ["Al", 0.1983, 0.3831, 0.583], ["Al", 0.3587, 0.495, 0.6523], ["Al", 0.1638, 0.25, 0.7188], ["Al", 0.6124, 0.8337, 0.5732], ["O", 0.1183, 0.948, 0.8606], ["O", 0.992, 0.0272, 0.4874], ["O", 0.8195, 0.3352, 0.5611], ["Al", 0.7679, 0.6162, 0.6059], ["O", 0.411, 0.2988, 0.4831], ["O", 0.43, 0.7978, 0.6585], ["N", 0.3915, 0.8232, 0.47], ["O", 0.2589, 0.4366, 0.5327], ["Al", 0.4377, 0.295, 0.7169], ["O", 0.3945, 0.3441, 0.6652], ["Al", 0.1639, 0.1868, 0.9292], ["N", 0.3152, 0.1712, 0.714], ["Al", 0.3693, 0.398, 0.932], ["Al", 0.9261, 0.6861, 0.7261], ["O", 0.0479, 0.6969, 0.6212], ["O", 0.0592, 0.4596, 0.4881], ["Al", 0.6269, 0.6435, 0.8313], ["O", 0.8412, 0.5074, 0.6373], ["Al", 0.0237, 0.0717, 0.8632], ["O", 0.118, 0.1731, 0.9809], ["Al", 0.1547, 0.8805, 0.565], ["O", 0.7376, 0.7596, 0.8382], ["O", 0.198, 0.4042, 0.7237], ["O", 0.8665, 0.9007, 0.9696], ["N", 0.6478, 0.679, 0.4689], ["O", 0.671, 0.9127, 0.8998], ["Al", 0.9928, 0.7944, 0.6572], ["O", 0.0516, 0.4022, 0.5925], ["O", 0.0002, 0.8461, 0.5499], ["O", 0.0693, 0.1781, 0.6796], ["O", 0.2535, 0.5123, 0.6128], ["Al", 0.5715, 0.9811, 0.9373], ["O", 0.6407, 0.272, 0.5185], ["O", 0.0822, 0.2317, 0.5318], ["Al", 0.5282, 0.5525, 0.5779], ["Al", 0.1463, 0.6134, 0.8231], ["O", 0.4726, 0.0592, 0.4832], ["O", 0.5226, 0.6894, 0.5541], ["O", 0.5939, 0.6157, 0.9686], ["O", 0.5159, 0.7619, 0.8303], ["O", 0.2675, 0.2458, 0.6014], ["O", 0.385, 0.3794, 0.9873], ["O", 0.6601, 0.2104, 0.5977], ["O", 0.4407, 0.4415, 0.7406], ["O", 0.4469, 0.5575, 0.4888], ["O", 0.6861, 0.9853, 0.5921], ["O", 0.8875, 0.2926, 0.4782], ["O", 0.2423, 0.756, 0.8206], ["Al", 0.4048, 0.4242, 0.5135], ["Al", 0.8655, 0.9062, 0.5704], ["Al", 0.546, 0.6953, 0.6521], ["O", 0.522, 0.357, 0.9167], ["Al", 0.8711, 0.42, 0.9247], ["Al", 0.6539, 0.3492, 0.5682], ["O", 0.4191, 0.544, 0.9134], ["O", 0.0623, 0.7372, 0.7064], ["O", 0.4353, 0.1783, 0.8532], ["O", 0.8967, 0.1207, 0.636], ["Al", 0.0463, 0.056, 0.6398], ["N", 0.151, 0.6635, 0.5463], ["Al", 0.3832, 0.7899, 0.8014], ["O", 0.4945, 0.9789, 0.7193], ["O", 0.3178, 0.5996, 0.6906], ["O", 0.674, 0.5049, 0.5835], ["Al", 0.5834, 0.0679, 0.692]]}, "structure_after_r2scan": {"lattice_angstrom": [[11.336, 0.0, 0.0], [0.0, 11.336, 0.0], [0.0, 0.0, 32.44]], "sites_fractional": [["Ga", 0.0465, 0.0458, 0.4365], ["Ga", 0.2604, 0.2511, 0.4336], ["Ga", 0.9927, 0.5743, 0.4545], ["Ga", 0.2633, 0.7369, 0.4397], ["Ga", 0.4498, 0.9431, 0.4365], ["Ga", 0.7793, 0.2284, 0.4342], ["Ga", 0.5369, 0.5389, 0.4425], ["Ga", 0.7162, 0.7577, 0.427], ["As", 0.1335, 0.3973, 0.3964], ["As", 0.3726, 0.1117, 0.3931], ["As", 0.1363, 0.8776, 0.3986], ["As", 0.3886, 0.6218, 0.3921], ["As", 0.6331, 0.3704, 0.4026], ["As", 0.8988, 0.1237, 0.3871], ["As", 0.6095, 0.8919, 0.3882], ["As", 0.872, 0.634, 0.3954], ["Ga", 0.0203, 0.2671, 0.3493], ["Ga", 0.2467, 0.998, 0.3482], ["Ga", 0.004, 0.7565, 0.3516], ["Ga", 0.2564, 0.5022, 0.3492], ["Ga", 0.5013, 0.2492, 0.3525], ["Ga", 0.7554, 0.006, 0.3478], ["Ga", 0.4983, 0.75, 0.3472], ["Ga", 0.7503, 0.4947, 0.3521], ["As", 0.125, 0.125, 0.3058], ["As", 0.375, 0.375, 0.3058], ["As", 0.125, 0.625, 0.3058], ["As", 0.375, 0.875, 0.3058], ["As", 0.625, 0.125, 0.3058], ["As", 0.875, 0.375, 0.3058], ["As", 0.625, 0.625, 0.3058], ["As", 0.875, 0.875, 0.3058], ["Ga", 0.0, 0.0, 0.2621], ["Ga", 0.25, 0.25, 0.2621], ["Ga", 0.0, 0.5, 0.2621], ["Ga", 0.25, 0.75, 0.2621], ["Ga", 0.5, 0.0, 0.2621], ["Ga", 0.75, 0.25, 0.2621], ["Ga", 0.5, 0.5, 0.2621], ["Ga", 0.75, 0.75, 0.2621], ["As", 0.125, 0.375, 0.2184], ["As", 0.375, 0.125, 0.2184], ["As", 0.125, 0.875, 0.2184], ["As", 0.375, 0.625, 0.2184], ["As", 0.625, 0.375, 0.2184], ["As", 0.875, 0.125, 0.2184], ["As", 0.625, 0.875, 0.2184], ["As", 0.875, 0.625, 0.2184], ["Ga", 0.0, 0.25, 0.1747], ["Ga", 0.25, 0.0, 0.1747], ["Ga", 0.0, 0.75, 0.1747], ["Ga", 0.25, 0.5, 0.1747], ["Ga", 0.5, 0.25, 0.1747], ["Ga", 0.75, 0.0, 0.1747], ["Ga", 0.5, 0.75, 0.1747], ["Ga", 0.75, 0.5, 0.1747], ["As", 0.125, 0.125, 0.131], ["As", 0.375, 0.375, 0.131], ["As", 0.125, 0.625, 0.131], ["As", 0.375, 0.875, 0.131], ["As", 0.625, 0.125, 0.131], ["As", 0.875, 0.375, 0.131], ["As", 0.625, 0.625, 0.131], ["As", 0.875, 0.875, 0.131], ["Ga", 0.0006, 0.9981, 0.0864], ["Ga", 0.2499, 0.2472, 0.088], ["Ga", 0.9917, 0.5081, 0.0864], ["Ga", 0.2438, 0.7554, 0.0845], ["Ga", 0.5005, 0.9951, 0.0867], ["Ga", 0.7489, 0.2504, 0.0888], ["Ga", 0.4942, 0.5064, 0.0871], ["Ga", 0.7538, 0.7449, 0.0873], ["As", 0.1184, 0.3763, 0.0492], ["As", 0.3616, 0.1073, 0.042], ["As", 0.1103, 0.8731, 0.0364], ["As", 0.3693, 0.6307, 0.0415], ["As", 0.6264, 0.379, 0.0454], ["As", 0.8701, 0.1248, 0.0462], ["As", 0.6189, 0.8567, 0.0462], ["As", 0.8641, 0.6252, 0.0357], ["Ga", 0.9928, 0.2572, 0.0062], ["Ga", 0.2064, 0.0221, 0.9924], ["Ga", 0.9633, 0.7705, 0.9878], ["Ga", 0.2541, 0.4801, 0.0061], ["Ga", 0.4701, 0.2687, 0.0154], ["Ga", 0.7565, 0.9779, 0.01], ["Ga", 0.5045, 0.7337, 0.9934], ["Ga", 0.7043, 0.5216, 0.9947], ["Al", 0.2335, 0.0663, 0.5817], ["O", 0.6703, 0.4232, 0.7213], ["O", 0.1144, 0.1922, 0.4542], ["Al", 0.765, 0.4644, 0.7733], ["O", 0.5688, 0.9698, 0.8263], ["Al", 0.3324, 0.9782, 0.7373], ["Al", 0.0994, 0.845, 0.7227], ["Al", 0.4255, 0.0116, 0.8314], ["Al", 0.3561, 0.7128, 0.7107], ["O", 0.256, 0.8465, 0.7174], ["Al", 0.339, 0.8667, 0.6285], ["O", 0.2563, 0.9426, 0.5437], ["O", 0.6081, 0.5295, 0.8726], ["O", 0.3454, 0.9521, 0.8736], ["Al", 0.7355, 0.8283, 0.6571], ["Al", 0.8101, 0.1686, 0.8686], ["Al", 0.1595, 0.542, 0.5105], ["O", 0.0213, 0.2498, 0.7575], ["O", 0.9055, 0.6456, 0.4984], ["N", 0.0792, 0.0093, 0.5861], ["O", 0.8183, 0.1213, 0.7346], ["O", 0.5348, 0.857, 0.5261], ["O", 0.2226, 0.7819, 0.6071], ["O", 0.5616, 0.1935, 0.7197], ["Al", 0.0887, 0.8224, 0.8199], ["Al", 0.3298, 0.159, 0.6517], ["Al", 0.9681, 0.6647, 0.5518], ["N", 0.8367, 0.0547, 0.5464], ["O", 0.3473, 0.9318, 0.7908], ["Al", 0.2631, 0.5998, 0.9156], ["O", 0.4538, 0.5406, 0.6295], ["Al", 0.1602, 0.6307, 0.6036], ["Al", 0.0031, 0.0764, 0.5413], ["Al", 0.5427, 0.5116, 0.7393], ["Al", 0.7652, 0.7136, 0.5014], ["O", 0.8586, 0.5655, 0.5711], ["N", 0.2194, 0.0191, 0.935], ["O", 0.0305, 0.4328, 0.8172], ["Al", 0.89, 0.1879, 0.7776], ["O", 0.4344, 0.0899, 0.5554], ["Al", 0.0189, 0.6372, 0.8948], ["O", 0.8167, 0.5224, 0.8205], ["O", 0.7888, 0.8476, 0.4721], ["O", 0.0037, 0.7209, 0.9381], ["O", 0.8286, 0.7218, 0.6832], ["O", 0.1555, 0.6262, 0.4627], ["O", 0.4803, 0.0954, 0.9277], ["O", 0.8521, 0.3157, 0.8786], ["O", 0.4712, 0.3852, 0.5573], ["Al", 0.7797, 0.9486, 0.9273], ["O", 0.4669, 0.8958, 0.5997], ["Al", 0.8849, 0.4165, 0.59], ["N", 0.8998, 0.4897, 0.7346], ["Al", 0.7052, 0.2527, 0.7298], ["Al", 0.2233, 0.8885, 0.9002], ["Al", 0.0456, 0.4213, 0.7615], ["Al", 0.5612, 0.4924, 0.9202], ["Al", 0.6096, 0.8448, 0.8506], ["O", 0.8624, 0.8565, 0.6246], ["O", 0.2144, 0.4875, 0.9519], ["Al", 0.531, 0.2075, 0.8907], ["Al", 0.9121, 0.436, 0.8507], ["N", 0.9966, 0.6961, 0.8404], ["Al", 0.8872, 0.1553, 0.6867], ["O", 0.7393, 0.1052, 0.4719], ["Al", 0.0281, 0.2897, 0.489], ["N", 0.6474, 0.7155, 0.6249], ["O", 0.6833, 0.0283, 0.9618], ["Al", 0.2735, 0.4979, 0.7413], ["O", 0.8009, 0.2818, 0.6849], ["Al", 0.4943, 0.7173, 0.5011], ["O", 0.8667, 0.0335, 0.8947], ["O", 0.2782, 0.0135, 0.6321], ["Al", 0.8485, 0.6806, 0.8187], ["O", 0.68, 0.9609, 0.6757], ["Al", 0.3404, 0.0939, 0.9033], ["O", 0.7748, 0.3019, 0.778], ["Al", 0.774, 0.2054, 0.518], ["O", 0.6197, 0.5398, 0.7845], ["Al", 0.4018, 0.9392, 0.5203], ["Al", 0.8266, 0.9881, 0.4896], ["O", 0.8431, 0.7195, 0.7685], ["O", 0.156, 0.5631, 0.8776], ["O", 0.2788, 0.2442, 0.9199], ["O", 0.4788, 0.1002, 0.6483], ["O", 0.6645, 0.1714, 0.8731], ["O", 0.4674, 0.8614, 0.9641], ["O", 0.2477, 0.7498, 0.9186], ["Al", 0.8117, 0.4345, 0.6904], ["O", 0.0391, 0.9084, 0.6744], ["O", 0.739, 0.771, 0.5508], ["O", 0.0615, 0.1709, 0.8873], ["O", 0.9044, 0.1205, 0.8258], ["O", 0.1584, 0.5423, 0.7734], ["Al", 0.5302, 0.0474, 0.5988], ["O", 0.924, 0.3344, 0.9657], ["O", 0.7121, 0.4458, 0.9443], ["O", 0.9244, 0.5133, 0.8982], ["Al", 0.7625, 0.0935, 0.5982], ["O", 0.5249, 0.6267, 0.7054], ["O", 0.0694, 0.8906, 0.7723], ["Al", 0.4793, 0.1716, 0.5091], ["O", 0.3672, 0.6609, 0.7618], ["Al", 0.1739, 0.3541, 0.5826], ["Al", 0.3326, 0.4677, 0.6532], ["Al", 0.1407, 0.2197, 0.7206], ["Al", 0.5875, 0.8062, 0.576], ["O", 0.0967, 0.9256, 0.862], ["O", 0.9832, 0.0115, 0.4882], ["O", 0.7952, 0.3071, 0.5632], ["Al", 0.7433, 0.5878, 0.6083], ["O", 0.3795, 0.2742, 0.484], ["O", 0.4031, 0.7644, 0.6619], ["N", 0.3793, 0.8173, 0.4718], ["O", 0.2386, 0.4215, 0.534], ["Al", 0.414, 0.2662, 0.7179], ["O", 0.3689, 0.3177, 0.6668], ["Al", 0.1439, 0.1699, 0.9306], ["N", 0.2924, 0.1433, 0.716], ["Al", 0.35, 0.3798, 0.9341], ["Al", 0.9038, 0.6564, 0.7269], ["O", 0.0203, 0.6697, 0.6209], ["O", 0.0458, 0.4461, 0.4888], ["Al", 0.6032, 0.6187, 0.8319], ["O", 0.8185, 0.4784, 0.6393], ["Al", 0.0022, 0.0495, 0.8653], ["O", 0.1067, 0.1609, 0.9834], ["Al", 0.1304, 0.8472, 0.5656], ["O", 0.7145, 0.7341, 0.8394], ["O", 0.1733, 0.374, 0.7262], ["O", 0.8519, 0.8868, 0.9721], ["N", 0.632, 0.6637, 0.4693], ["O", 0.6502, 0.8882, 0.9027], ["Al", 0.9675, 0.7678, 0.6578], ["O", 0.0283, 0.3802, 0.5928], ["O", 0.9697, 0.8244, 0.5526], ["O", 0.0463, 0.149, 0.6814], ["O", 0.2265, 0.4855, 0.6141], ["Al", 0.5525, 0.9639, 0.9396], ["O", 0.6174, 0.244, 0.5192], ["O", 0.0664, 0.2149, 0.534], ["Al", 0.5051, 0.5256, 0.5788], ["Al", 0.1247, 0.5895, 0.8245], ["O", 0.4559, 0.0421, 0.4816], ["O", 0.5021, 0.6613, 0.554], ["O", 0.5792, 0.6035, 0.9694], ["O", 0.4922, 0.7374, 0.8327], ["O", 0.247, 0.2181, 0.6017], ["O", 0.3736, 0.3702, 0.9894], ["O", 0.6337, 0.1817, 0.5978], ["O", 0.4165, 0.4111, 0.743], ["O", 0.428, 0.5351, 0.4872], ["O", 0.6744, 0.9595, 0.5913], ["O", 0.8718, 0.2786, 0.4811], ["O", 0.2191, 0.7331, 0.8218], ["Al", 0.3818, 0.4055, 0.513], ["Al", 0.8315, 0.884, 0.5725], ["Al", 0.5205, 0.6652, 0.6544], ["O", 0.5029, 0.3371, 0.9191], ["Al", 0.8506, 0.3992, 0.9264], ["Al", 0.63, 0.3212, 0.5692], ["O", 0.4, 0.5255, 0.9155], ["O", 0.039, 0.7098, 0.7069], ["O", 0.4147, 0.1557, 0.8557], ["O", 0.876, 0.095, 0.6361], ["Al", 0.0269, 0.0294, 0.6399], ["N", 0.1297, 0.6527, 0.5485], ["Al", 0.3606, 0.7667, 0.8028], ["O", 0.4697, 0.9518, 0.7194], ["O", 0.2918, 0.5688, 0.6929], ["O", 0.6488, 0.4747, 0.5867], ["Al", 0.5593, 0.041, 0.6923]]}, "definitions": "The barrier for holes is the channel's valence edge less the insulator's, and that for electrons is the insulator's conduction edge less the channel's. By our own rule, the glass's valence edge passes over one filled level for every 20 anions, which in oxides usually puts it 0.2 to 0.7 eV under the highest, and with nitrogen can put it further. Its conduction edge passes over up to as many empty levels that are spread over fewer than ten atoms.", "run_times": ["r²SCAN and HSE06 on the channel's crystal in our DFT code (8 atoms): 46 s on 16 vCPUs (Intel Xeon).", "melt, quench and vibrations of the glass with PET-MAD, 6 runs (124 atoms): 1,336 to 3,092 s each on 4 vCPUs (AMD EPYC, Intel Xeon).", "r²SCAN relaxation of the glass in our DFT code, 6 runs (124 atoms): 96 to 401 s each on 16 vCPUs (AMD EPYC, Intel Xeon).", "levels of the glass in our DFT code, once with HSE06 and twice with dielectric-dependent PBE0, 6 runs (124 atoms): 102 to 258 s each on 16 vCPUs (AMD EPYC, Intel Xeon).", "melt and quench of the insulator on the channel with PET-MAD, 10 runs (260 atoms): 864 to 1,653 s each on 16 vCPUs (AMD EPYC, Intel Xeon).", "r²SCAN relaxation of the stack in our DFT code, 10 runs (260 atoms): 162 to 872 s each on 16 vCPUs (Intel Xeon)."]}